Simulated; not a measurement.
{"formula": "Tl", "space_group": "P6_3/mmc", "property": "relaxed structure and ground state", "method": {"name": "BLYP", "program": "dft", "in_general": "The crystal is relaxed with density functional theory in a plane-wave PAW code, using BLYP, a GGA functional, with spin. DFT starts from a learned potential's guess (PET-MAD or PET-OMat) where that lies near the starting structure, and from the starting structure too where the guess goes far. A few collinear magnetic orders are tried wherever a moment survives, and the relaxation keeps the starting symmetry unless such an order lowers it. All this is at 0 K, for perfectly ordered crystals, without zero-point energy, spin–orbit coupling, a Hubbard U or long-range dispersion forces."}, "structure": {"cell": {"a": 3.812, "c": 5.667}, "sites": [["Tl", "2c", "1/3", "2/3", 0.25]], "relaxed_in": "BLYP", "starting_structure": "a measured one from the Crystallography Open Database", "before_relaxation": {"space_group": "P6_3/mmc", "cell": {"a": 3.456, "c": 5.525}, "sites": [["Tl", "2c", "1/3", "2/3", 0.25]]}}, "values": {"volume_Å3_per_atom": 35.65, "density_g_per_cm3": 9.52, "formation_energy_eV_per_atom": 0.0, "band_gap_eV": 0.0, "magnetic_order": "none"}, "measured": ["Measured at 297 K: a = 3.456 Å and c = 5.525 Å (Wyckoff, Crystal Structures, volume 1, 1963; COD 9008519). The relaxed volume is 24.8% larger."], "notes_on_the_results": {"notes": ["Relaxed Tl: space group P6_3/mmc, 2 atoms in the primitive cell, 35.65 Å³ per atom, 9.52 g/cm³", "Neighbours: Tl has 6 Tl at 3.59 Å.", "Formation energy: 0.000 eV per atom, from hcp Tl (space group P6_3/mmc).", "Magnetism: no moments survive from a start with parallel spins.", "Band gap (BLYP): none, so it is a metal. The density of states at the Fermi level, averaged over about 0.1 eV, is 0.52 per eV per atom."]}, "run_times": {"this_calculation": ["BLYP single point (2 atoms, 196 k-points, spin-polarised): 2 s on 4 vCPUs (AMD EPYC).", "BLYP relaxation, 3 runs (2 atoms): from 5 s (1,521 k-points, 5 steps) to 18 s (1,764 k-points, 10 steps) on 4 vCPUs, summing to 38 s.", "BLYP single point with band energies (2 atoms, 700 k-points, bands at 251 k-points): 3 s on 4 vCPUs (AMD EPYC).", "Together these used 2.9 vCPU-minutes."]}}